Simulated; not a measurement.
{"step": "cyclo[CH(SiCl3)CHCHCHCH]* → (Cp)* + SiCl3*", "abbreviations": {"Cp": "cyclopentadienyl, C5H5"}, "face": "TiSi(210)", "about": "Part of a network of reactions for the thermal atomic layer deposition of TiSi on itself. The slab was cut from the crystal at rev-vdW-DF2's lattice (a = 6.520, b = 3.632, c = 4.994 Å), and is 8.2 Å thick, with its lowest 56% of atoms held and Si outermost. In rev-vdW-DF2 it had the lowest surface energy of 38 endings of 9 low-index faces that aren't polar, each in its smallest cell, at chemical potentials midway between those of the film's equilibria with its two neighbouring solids. In rev-vdW-DF2's tests of this slab with Cl, CO and an adatom, a finer k-mesh than the energies' moved an energy of adsorption by up to 0.005 eV (0.3%), a wider cell (where the site was the same) by 0.006 eV (0.4%), and more held layers by 0.03 eV (1.6%), where the percentages are of those energies' mean size.", "method": "Plane-wave PAW DFT in our DFT code. rev-vdW-DF2 made the structures and vibrations, from starts that learned potentials proposed, and r²SCAN+rVV10, optB88-vdW and RPBE are single points on those structures. optB88-vdW is close kin to rev-vdW-DF2, so their agreement shows little, and RPBE has no dispersion, so it binds large fragments too weakly. A star marks what is adsorbed. Each fragment is alone in its cell on a clean face, where a film that grows is crowded and rough. Energies are electronic, with no zero-point energy unless they say so. The slab is Ti32Si32, with its lowest 36 atoms held, in a cell of 0.97 nm² by 27.5 Å, with a dipole correction. Its k-mesh is 2×2 shifted for structures and 3×3 shifted for energies, which are extrapolated from a Gaussian smearing of 0.2 eV. Each energy had a search for lower electronic states. rev-vdW-DF2's also tested for a magnet, and the other methods have spin only where it found one. Wavenumbers are with the slab held still, so by the reduced mass the stretch of a bond to one of its atoms is too low, by up to about half where that atom is much the lighter. Reactants and products are each at their lowest found, and apart, from runs that aren't among those timed here. For a metal complex that any cycle doses, a whole silane, H2, O2, O3 and N2O, that is only among the forms in which it lands from the gas. Free molecules and solids were relaxed in rev-vdW-DF2 too, in cells and meshes of their own, and each method has one cutoff for them and the slab. Atoms count as bonded within 1.22 times the sum of their covalent radii plus 0.1 Å, and hollows of different stacking aren't told apart.", "search": "The learned potential PET-MAD began 18 scans and 40 guesses with the bonds half made, and refined the lowest, which it also tried at 24 other places. Another learned potential climbed from 32 copies of the lowest tops. DFT tried 4 of the lowest paths, and a lower one may exist. Moves between sites and conformers are taken to be faster than the step. One calculator jumped between all these structures, which is the likely cause of any warning on its trajectory's energy.", "known_errors": ["Against 15 barriers of small molecules on Ru, Rh, Ir and NiAl, derived from measurements (three are those of functionals that match molecular beams, one of them RPBE), the mean absolute error was 0.41 eV (46% of the mean size) in rev-vdW-DF2, 0.50 (55%) in r²SCAN+rVV10, 0.35 (39%) in optB88-vdW and 0.16 (18%) in RPBE. On average rev-vdW-DF2 put the 7 from the gas 0.56 eV (77%) too low, the 5 splittings on the surface 0.29 eV (31%) too low and the 3 recombinations 0.28 eV (22%) too high. In rev-vdW-DF2, 29 differences between them of over 0.2 eV (0.87 on average) were 58% off, and 86% had the right sign. So rev-vdW-DF2 missed our pass mark (0.2 eV and 25%, with differences under 50% off and 85% right in sign). RPBE met it. Trends between faces are barely tested. No measured case had a halogen, a precursor or a large ligand, or was on Mo or a silicide.", "A random 162 steps were searched again on PET-MAD alone, about three times as hard and from another seed. In rev-vdW-DF2 its top was over 0.1 eV lower (about 14% of a typical barrier) in 24, and that much higher in 11. Only 10 of the lower ones were converged saddles that lead to the products, and those were at most 0.5 eV lower.", "As a test of the program alone, VASP made r²SCAN+rVV10 single points on the same structures for 1099 steps of smaller fragments without spin. Its barriers differed from our DFT code's by a mean 0.004 eV (0.6% of their mean size), and by at most 0.03."], "outcome": "The top is a saddle that was converged on DFT's forces, with a negative curvature along its mode. DFT relaxations from its two sides gave the structures before and after it. Those could stop at 0.05 eV/Å, so either may be a shelf and no true minimum.", "top_above_the_reactants_eV": {"rev-vdW-DF2": 0.64, "r²SCAN+rVV10": 0.92, "optB88-vdW": 0.73, "RPBE": 1.15, "range": "0.51 eV, 59% of their mean size (0.28 eV without RPBE)"}, "top_above_the_free_molecule_eV": {"rev-vdW-DF2": -0.38, "r²SCAN+rVV10": -0.11, "optB88-vdW": -0.4, "RPBE": 1.48, "range": "1.88 eV, 317% of their mean size (0.29 eV without RPBE)", "signs": "differ, but only by RPBE's"}, "reaction_energy_eV": {"rev-vdW-DF2": -1.83, "r²SCAN+rVV10": -1.66, "optB88-vdW": -1.73, "RPBE": -1.37, "range": "0.46 eV, 28% of their mean size (0.17 eV without RPBE)", "signs": "agree"}, "rates": {"about": "By transition-state theory, at kT/h over the highest in free energy of the top and the two sides, with no tunnelling, diffusion or count of equivalent paths. Where two fragments meet, a constant is per site, and is to be multiplied by both coverages. The adsorbate's atoms vibrate harmonically on a rigid slab, with imaginary modes and those under 50 cm⁻¹ raised to that, which understates the entropy of what is loosely bound.", "°C": [200, 300, 400], "forward": {"rev-vdW-DF2_zero_point_change_to_the_top_eV": -0.05, "rev-vdW-DF2_prefactor_over_the_top_at_300_°C_per_s": "8.8e+11", "log10_rate_constant_per_s": {"rev-vdW-DF2": [5.6, 6.8, 7.6], "r²SCAN+rVV10": [2.6, 4.3, 5.4], "optB88-vdW": [4.7, 6.0, 6.9], "RPBE": [0.2, 2.2, 3.7], "range": [5.4, 4.6, 3.9], "range_without_RPBE": [3.0, 2.5, 2.2]}}, "backward": {"rev-vdW-DF2_zero_point_change_to_the_top_eV": -0.07, "rev-vdW-DF2_prefactor_over_the_top_at_300_°C_per_s": "4.6e+12", "log10_rate_constant_per_s": {"rev-vdW-DF2": [-13.0, -8.5, -5.3], "r²SCAN+rVV10": [-14.1, -9.4, -6.1], "optB88-vdW": [-12.8, -8.4, -5.2], "RPBE": [-13.5, -8.9, -5.7], "range": [1.3, 1.0, 0.9], "range_without_RPBE": [1.3, 1.0, 0.9]}}, "from_the_gas": {"about": "Of an ideal gas that is trapped at every collision, and then either leaves or takes this step, on 15 sites a nm².", "collisions_per_site_and_s_at_10_Pa": [5700.0, 5200.0, 4800.0], "log10_chance_per_collision": {"rev-vdW-DF2": [-1.6, -2.2, -2.6], "r²SCAN+rVV10": [-4.5, -4.6, -4.6], "optB88-vdW": [-1.4, -2.0, -2.4], "RPBE": [-21.4, -18.5, -16.5], "range": [20.0, 16.5, 14.1], "range_without_RPBE": [3.1, 2.6, 2.2]}}}, "in_rev-vdW-DF2": {"apart": {"cyclo[CH(SiCl3)CHCHCHCH]*": "Cl to 1 Ti", "(Cp)*": "C to 1 Ti (×5)", "SiCl3*": "Cl to 1 Ti (×2); Si to 1 Ti"}, "along_the_path": {"before": {"eV_against_the_top_on_the_structures_mesh": -0.6, "parting_Si2–C5_Å": 1.89, "bonded": "C to 1 Ti (×3); C to 1 Si and 1 Ti"}, "top": {"eV_against_the_top_on_the_structures_mesh": 0.0, "parting_Si2–C5_Å": 2.29, "bonded": "Cl to 1 Ti (×2); H to 1 Ti; C to 1 Ti (×3); C to 1 Si and 1 Ti"}, "after": {"eV_against_the_top_on_the_structures_mesh": -2.04, "parting_Si2–C5_Å": 3.48, "bonded": "Si to 1 Ti; Cl to 1 Ti (×2); C to 1 Ti (×5)"}}, "at_the_top": {"bonds_to_the_slab_Å": {"Cl3–Ti(s)": [2.96], "Cl4–Ti(s)": [2.73], "H6–Ti(s)": [2.12], "C7–Ti(s)": [2.54], "C9–Ti(s)": [2.45], "C11–Ti(s)": [2.32], "C13–Si(s)": [2.13], "C13–Ti(s)": [2.41]}, "own_bonds_Å": {"Cl1–Si2": 2.1, "Si2–Cl3": 2.19, "Si2–Cl4": 2.23, "Si2–C5": 2.29, "C5–C7": 1.45, "C7–C9": 1.41, "C9–C11": 1.41, "C5–C13": 1.5, "C11–C13": 1.47}, "bader_charge_e": -1.11, "bader_charges_e": {"Cl1": -0.7, "Si2": 1.85, "Cl3": -0.74, "Cl4": -0.72, "C5": -0.18, "C7": -0.13, "C9": -0.1, "C11": -0.17, "C13": -0.44}, "work_function_eV": {"clean": 4.59, "with_it": 4.5}, "d_band_centre_of_the_bonded_atoms_when_clean_eV": 1.02, "largest_move_of_a_slab_atom_Å": 0.42, "wavenumbers_cm-1": "188i 31 52 64 79 84 108 127 150 155 173 191 203 271 296 342 375 480 527 587 731 753 769 808 826 882 926 957 1009 1052 1066 1136 1177 1216 1293 1382 1406 2740 3006 3127 3140 3150", "structure_Å": "Cl1 0.00 0.00 5.28; Si2 0.60 0.19 3.28; Cl3 0.38 -1.85 2.51; Cl4 -1.19 1.18 2.39; C5 2.10 1.23 1.89; H6 1.67 0.43 1.23; C7 3.54 1.26 2.05; H8 4.17 0.37 2.11; C9 3.95 2.57 2.35; H10 4.95 2.86 2.67; C11 2.88 3.46 2.14; H12 2.86 4.52 2.37; C13 1.70 2.67 1.76; H14 0.75 3.01 2.19; Ti(s) 0.77 -2.73 -0.29; Ti(s) -1.53 1.63 -0.28; Ti(s) 1.42 0.32 -0.86; Ti(s) 3.33 2.72 -0.01; Si(s) 0.68 2.79 -0.11"}}, "notes": ["cyclo[CH(SiCl3)CHCHCHCH]* is taken as it lands from the gas, with no full bond from its Si to the slab. A form with one may be much lower, and may be the one in which it lands on another face.", "In RPBE the reactant lies above the free molecule at this structure, so that method's rates here mean little."], "run_times": ["a search for a fragment's poses with the learned potential PET-MAD (78 atoms): 1,155 s on 16 vCPUs (Intel Xeon).", "a search for a step's saddles with the learned potential PET-MAD (78 atoms): 1,299 s on 16 vCPUs (AMD EPYC).", "rev-vdW-DF2 search for a saddle and its ends in our DFT code, with the learned potential PET-MAD choosing the steps, 2 runs (78 atoms): 599 to 1,101 s each on 16 vCPUs (AMD EPYC, Intel Xeon).", "rev-vdW-DF2 relaxation of a slab in our DFT code (64 atoms): 52 s on 16 vCPUs (Intel Xeon).", "rev-vdW-DF2 single point on a slab in our DFT code, with a search for lower electronic states, 3 runs (64 to 78 atoms): 33 to 688 s each on 16 vCPUs (AMD EPYC, Intel Xeon).", "r²SCAN+rVV10 single point on a slab in our DFT code, with a search for lower electronic states, 2 runs (64 to 78 atoms): 89 to 136 s each on 16 vCPUs (AMD EPYC).", "optB88-vdW single point on a slab in our DFT code, with a search for lower electronic states, 2 runs (64 to 78 atoms): 43 to 72 s each on 16 vCPUs (Intel Xeon).", "RPBE single point on a slab in our DFT code, with a search for lower electronic states, 2 runs (64 to 78 atoms): 27 to 33 s each on 16 vCPUs (AMD EPYC).", "searches for saddles and their ends with a learned potential, and not DFT (78 atoms): 47 s on one shared H100.", "rev-vdW-DF2 force constants of an adsorbate by finite differences in our DFT code, 3 runs (78 atoms): 318 to 403 s each on 16 vCPUs (AMD EPYC)."]}